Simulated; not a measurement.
{"formula": "SrMg2Hf2O7", "space_group": "I4/mmm", "property": "band gap under pressure", "method": {"name": "r²SCAN, from cells of slightly less and more volume with the shape and atoms relaxed, at 0 K", "program": "dft", "known_error": "In our tests of r²SCAN on nine mostly stiff crystals without moments, the gap's dE/d ln V was on average 1.0 eV from the measured one and its dE/dP 7 meV per GPa, though a soft crystal's error per GPa can be many times that."}, "notes": ["The slopes leave out spin–orbit coupling, which can change them.", "The remaining notes are on the crystal's structure and ground state.", "The gap in r²SCAN is typically 20 to 30% too narrow, by our tests."], "caution": "Some of these results are doubtful; see the notes after them.", "structure": {"cell": {"a": 4.136, "c": 17.422}, "sites": [["Sr", "2a", 0, 0, 0], ["Mg", "4d", 0, 0.5, 0.25], ["Hf", "4e", 0, 0, 0.3838], ["O", "2b", 0, 0, 0.5], ["O", "4e", 0, 0, 0.263], ["O", "8g", 0, 0.5, 0.1196]], "relaxed_in": "r²SCAN", "starting_structure": "a calculated one from the Alexandria database"}, "values": {"gap_slope_with_pressure_meV_per_GPa": 11.9, "gap_slope_with_log_volume_eV": -1.89, "least_direct_gap_slope_with_log_volume_eV": -0.71, "hydrostatic_bulk_modulus_GPa": 159}, "ground_state": {"method": "r²SCAN", "program": "dft", "energy_above_hull_meV_per_atom": 74, "band_gap_eV": 4.29, "band_gap_with_spin_orbit_eV": 4.26, "magnetic_order": "none"}, "notes_on_the_results": {"notes": ["With 2% less and more volume (steps of 0.02 in ln V), and the shape and atoms relaxed, the pressure changes by +3.31 and −3.06 GPa, which is a bulk modulus of 159 GPa. Each 1% of volume changes a by 0.26% and c by 0.49%.", "The r²SCAN gap changes by +37 meV when squeezed and by −39 meV when stretched, so dE/d ln V is −1.89 eV and dE/dP is 11.9 meV per GPa.", "The least direct gap changes by +12 meV when squeezed and by −16 meV when stretched, so its dE/d ln V is −0.71 eV and its dE/dP is 4.5 meV per GPa.", "A slope of under 1 eV in the volume is within the method's error, so even its sign is unsure."]}, "run_times": {"this_property": ["r²SCAN relaxation in a fixed cell, 5 runs (12 atoms, 243 k-points): from 3 s (1 step) to 10 s (4 steps) on 16 vCPUs, summing to 28 s.", "r²SCAN single point with band energies, 3 runs (12 atoms, 64 k-points, bands at 40 k-points): 7 s each on 4 vCPUs (AMD EPYC), summing to 21 s.", "Together these used 8.9 vCPU-minutes."]}}